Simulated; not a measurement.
{"formula": "YPd2P2", "space_group": "P4/nmm", "property": "electric field gradients and quadrupole couplings", "method": {"name": "r²SCAN", "program": "dft", "known_error": "In our tests on 74 crystals, 83 quadrupole couplings of various elements lay typically 10% from the measured ones, and within 25% four times in five, though small ones can be far off."}, "notes": ["The gradients are for atoms at rest. Vzz is the tensor's principal value of largest size. A site's number counts its element's sites in the structure's order."], "caution": "Some of these results are doubtful; see the notes after them.", "structure": {"origin_choice": 2, "cell": {"a": 4.248, "c": 9.416}, "sites": [["Y", "2c", 0.25, 0.25, 0.257], ["Pd", "2a", 0.75, 0.25, 0], ["Pd", "2c", 0.25, 0.25, 0.6177], ["P", "2b", 0.75, 0.25, 0.5], ["P", "2c", 0.25, 0.25, 0.8666]], "relaxed_in": "r²SCAN", "starting_structure": "a guess, made by putting other elements into a known structure and scaling its cell"}, "values": {"sites": {"Y": {"Vzz_1e21_V_per_m2": -1.17, "asymmetry": 0.0}, "Pd1": {"Vzz_1e21_V_per_m2": null}, "Pd2": {"Vzz_1e21_V_per_m2": null}, "P1": {"Vzz_1e21_V_per_m2": -4.09, "asymmetry": 0.0, "Vzz_axis": "along c"}, "P2": {"Vzz_1e21_V_per_m2": 0.04, "asymmetry": 0.0, "Vzz_axis": "along c (towards a neighbouring Pd)"}}}, "ground_state": {"method": "r²SCAN", "program": "dft", "energy_above_hull_meV_per_atom": 114, "magnetic_order": "none"}, "notes_on_the_results": {"notes": ["In 10²¹ V/m², Vzz comes out as +0.37 (asymmetry 0.00) at Pd1 and −0.8 (asymmetry 0.00) at Pd2. That isn't given as a value, since it's what is left of large parts that cancel, on which our codes have disagreed.", "At P2, a coarser mesh of k-points changes the gradient by 24%.", "By Löwdin's projections, P1's p orbital along the axis of Vzz holds 1.34 electrons, and the two across it 1.16 each on average; P2's p orbital along the axis of Vzz holds 1.25 electrons, and the two across it 1.29 each on average. These counts move charge from anions to cations, so they compare only between sites with like neighbours, and to about 0.03 electron. In our tests an imbalance of under 0.2 electron followed the gradient poorly.", "At Y, a coarser mesh of k-points may change the gradient by up to a quarter, or by 0.04 × 10²¹ V/m² where it is small.", "The remaining notes are on the crystal's structure and ground state.", "Another structure of this formula, one from the Materials Project in space group I4/mmm, lies 68 meV per atom below the crystal."]}, "run_times": {"this_property": ["r²SCAN single point with electric field gradients, 2 runs (10 atoms): 5 s (1,152 k-points) and 22 s (2,352 k-points) on 16 vCPUs.", "r²SCAN single point (10 atoms, 512 k-points): 26 s on 4 vCPUs (Intel Xeon).", "Together these used 8.9 vCPU-minutes."]}}